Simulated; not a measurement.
{"formula": "RbBaCl3", "space_group": "R3c", "property": "effective masses", "method": {"name": "r²SCAN+rVV10 without spin–orbit coupling or phonons, as the bare bands' conductivity masses, averaged over each edge's carriers at 300 K", "program": "The DFT code and BoltzTraP2 26.3.1", "known_error": "We have no test on bands as narrow as its holes', whose masses depend strongly on the functional, and whose real carriers often hop as small polarons, while in our tests the electrons' masses of 12 semiconductors were 8% off HSE06's."}, "notes": ["A carrier's mass is the harmonic mean over directions.", "The distance to the next band is the least at one k-point, among the states within 0.1 eV of the edge.", "The remaining notes are on the crystal's structure and ground state.", "The gap of a halide in r²SCAN+rVV10 is typically 25 to 35% too narrow, by our tests."], "caution": "Some of these results are doubtful; see the notes after them.", "structure": {"cell": {"a": 8.094, "c": 19.998}, "sites": [["Rb", "6a", 0, 0, 0], ["Ba", "6a", 0, 0, 0.2205], ["Cl", "18b", 0.0645, 0.3641, 0.287]], "relaxed_in": "r²SCAN+rVV10", "starting_structure": "a calculated one from the Alexandria database"}, "values": {"electron_mass_mₑ": 0.49, "electron_masses_by_direction_mₑ": {"in the ab plane": 0.5, "along c": 0.48}, "electron_density_of_states_mass_mₑ": 0.49, "effective_density_of_conduction_states_at_300_K_per_cm3": 8.5e+18, "conduction_bottom_at": "Γ", "distance_to_the_next_conduction_band_eV": 1.1, "hole_mass_mₑ": 20, "hole_masses_by_direction_mₑ": {"in the ab plane": 22, "along c": 16}, "hole_density_of_states_mass_mₑ": 27, "effective_density_of_valence_states_at_300_K_per_cm3": 3.5e+21, "valence_top_at": "Γ", "distance_to_the_next_valence_band_eV": 0.0}, "ground_state": {"method": "r²SCAN+rVV10", "program": "dft", "energy_above_hull_meV_per_atom": 88, "magnetic_order": "none"}, "notes_on_the_results": {"notes": ["A check of the slopes at some points suggests that the interpolation makes the holes about 12% too heavy."]}, "run_times": {"this_property": ["r²SCAN+rVV10 single point with band energies, 2 runs (10 atoms, 3×3×3 k-mesh): 9 s (bands at 19 k-points) and 15 s (bands at 16 k-points) on 4 vCPUs (Intel Xeon).", "r²SCAN+rVV10 single point with band energies, 4 runs (10 atoms, 3×3×3 k-mesh): from 16 s (bands at 128 k-points) to 32 s (bands at 320 k-points) on 16 vCPUs (Intel Xeon), summing to 89 s.", "BoltzTraP2, band interpolation and Boltzmann transport (10 atoms, 13 bands, 305 irreducible k-points): 9 s on 4 vCPUs (Intel Xeon).", "Together these used 26 vCPU-minutes."]}}